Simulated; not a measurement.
{"formula": "YPdP", "space_group": "P6_3/mmc", "property": "band gap", "method": {"name": "HSE06, without phonons or spin–orbit coupling", "program": "dft", "known_error": "In our tests HSE06 closed several narrow gaps, of up to 0.3 eV, and an optical one of 0.75 eV. A zero can also be false where the real crystal has a lower symmetry."}, "caution": "The crystal's structure or ground state is in some doubt; see the notes after the results.", "structure": {"cell": {"a": 4.15, "c": 7.559}, "sites": [["Y", "2a", 0, 0, 0], ["Pd", "2c", "1/3", "2/3", 0.25], ["P", "2d", "1/3", "2/3", 0.75]], "relaxed_in": "r²SCAN", "starting_structure": "a calculated one from the Alexandria database"}, "values": {"band_gap_eV": 0.0}, "ground_state": {"method": "r²SCAN", "program": "dft", "energy_above_hull_meV_per_atom": 6, "band_gap_eV": 0.0, "magnetic_order": "none"}, "notes_on_the_results": {"notes": ["The remaining notes are on the crystal's structure and ground state.", "The crystal lies 6 meV per atom above another structure of this formula, one built by analogy with a form of YNiP, in space group P6_3/mmc too but with its atoms arranged differently."]}, "run_times": {"this_property": ["HSE06 single point with band energies (6 atoms, 196 k-points, bands at 5 k-points): 17 s on 16 vCPUs (AMD EPYC)."]}}